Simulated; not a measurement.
{"material": "amorphous In₀.₈Si₀.₂O₁.₆ on GaN", "family": "amorphous insulators on GaN and silicon carbide", "design": {"channel": "GaN", "host": "In", "guest": "Si", "share": 0.2, "nitrogen": 0}, "what": "one periodic stack of amorphous In₀.₈Si₀.₂O₁.₆ and GaN(0001), with two interfaces", "formula": "Ga120In36H18N120O81Si9", "method": "Quenched from the melt with the learned potential PET-MAD, and partly relaxed in r²SCAN with the channel's inner planes held. The barriers use this stack's line-up, HSE06 edges for the channel, and dielectric-dependent PBE0 edges for the vibrating glass. The channel is two mirrored halves, whose backs are capped with hydrogen and face each other across a gap.", "check_against_measurements": {"summary": "Barriers for holes were compared with 18 photoemission values from three groups, mostly of simple oxides on GaN. A change of insulator within one group's values was 0.63 eV off, against 1.03 eV for predicting no change, but among the metal oxides alone it was hardly better than predicting no change. Barriers for electrons failed the same check (1.6 eV off, no better than no change), and oxynitrides, the interface's own dipole and the other properties are unchecked.", "properties": {"barrier for holes": {"bar": "missed, with an error in a change of 0.63 eV, where 0.5 was allowed and predicting no change gives 1.03", "least_change_taken_as_resolved": "0.65 eV"}}, "failed": {"barrier for electrons": "an error in a change of 1.63 eV, against a bar of 0.50 and 1.60 for predicting no change"}}, "known_limit": "Against 12 measured cases on GaN and SiC, ten of this method's conduction edges were within about 0.8 eV, as often high as low. MgO's was about 3 eV too low, and that of an oxide of Al and Ti 1.5 eV too high. So a change in the barrier for electrons between insulators was no better than predicting none.", "caveats": ["By our own rule, a cell is partly crystallised if its cations' strongest Bragg peak is over half a perfect crystal's. Glassy ones have 0.15 to 0.4 of it, and some lie between.", "The hybrid's gaps of these glasses can miss those of real films by about 2 eV either way. Silica's is 9.9 eV against a measured 8.9 (Afanas'ev and Stesmans, 2000), and MgO's barriers on GaN are 2.3 eV for holes and 0.1 for electrons, against a measured 1.2 and 2.8 (Supardan and colleagues, 2019)."], "quench_ps": 13.8, "partly_crystallised": false, "strongest_bragg_peak_of_the_cations": 0.197, "barriers_ev": {"electrons": -0.89, "holes": 1.234}, "r2scan_gap_at_one_k_point_ev": 1.73, "largest_force_left_ev_angstrom": 0.075, "structure_from_learned_potential": {"lattice_angstrom": [[9.567, 5.524, 0.0], [-9.567, 5.524, 0.0], [0.0, 0.0, 46.736]], "sites_fractional": [["Ga", 0.9992, 0.4996, 0.602], ["Ga", 0.1658, 0.8362, 0.6015], ["Ga", 0.9952, 0.9953, 0.6019], ["Ga", 0.1624, 0.3332, 0.597], ["Ga", 0.331, 0.6677, 0.5991], ["Ga", 0.3307, 0.1691, 0.5986], ["Ga", 0.4936, 0.4983, 0.6016], ["Ga", 0.666, 0.8332, 0.6016], ["Ga", 0.4948, 0.0028, 0.5998], ["Ga", 0.6651, 0.3322, 0.6026], ["Ga", 0.8285, 0.6624, 0.5999], ["Ga", 0.8305, 0.1641, 0.5998], ["N", 0.1641, 0.669, 0.5871], ["N", 0.3295, 0.0012, 0.5856], ["N", 0.1611, 0.1644, 0.5866], ["N", 0.3315, 0.5014, 0.5856], ["N", 0.4977, 0.8358, 0.5875], ["N", 0.5003, 0.3345, 0.5869], ["N", 0.6613, 0.6637, 0.5869], ["N", 0.8319, 0.9983, 0.5865], ["N", 0.6635, 0.1665, 0.5871], ["N", 0.8323, 0.4959, 0.5873], ["N", 0.9974, 0.8306, 0.5873], ["N", 0.9951, 0.3329, 0.5859], ["Ga", 0.1658, 0.6671, 0.5453], ["Ga", 0.3326, 0.9996, 0.5445], ["Ga", 0.1653, 0.1654, 0.5447], ["Ga", 0.3342, 0.5006, 0.5444], ["Ga", 0.5003, 0.834, 0.5452], ["Ga", 0.501, 0.3341, 0.5452], ["Ga", 0.6657, 0.6663, 0.5453], ["Ga", 0.8334, 0.9996, 0.5451], ["Ga", 0.6663, 0.1672, 0.5452], ["Ga", 0.8333, 0.4989, 0.5455], ["Ga", 0.9999, 0.8332, 0.5454], ["Ga", 0.9987, 0.3336, 0.5446], ["N", 0.0, 0.5, 0.5311], ["N", 0.1667, 0.8333, 0.5311], ["N", 0.0, 0.0, 0.5311], ["N", 0.1667, 0.3333, 0.5311], ["N", 0.3333, 0.6667, 0.5311], ["N", 0.3333, 0.1667, 0.5311], ["N", 0.5, 0.5, 0.5311], ["N", 0.6667, 0.8333, 0.5311], ["N", 0.5, 0.0, 0.5311], ["N", 0.6667, 0.3333, 0.5311], ["N", 0.8333, 0.6667, 0.5311], ["N", 0.8333, 0.1667, 0.5311], ["Ga", 0.0, 0.5, 0.4892], ["Ga", 0.1667, 0.8333, 0.4892], ["Ga", 0.0, 0.0, 0.4892], ["Ga", 0.1667, 0.3333, 0.4892], ["Ga", 0.3333, 0.6667, 0.4892], ["Ga", 0.3333, 0.1667, 0.4892], ["Ga", 0.5, 0.5, 0.4892], ["Ga", 0.6667, 0.8333, 0.4892], ["Ga", 0.5, 0.0, 0.4892], ["Ga", 0.6667, 0.3333, 0.4892], ["Ga", 0.8333, 0.6667, 0.4892], ["Ga", 0.8333, 0.1667, 0.4892], ["N", 0.1667, 0.6667, 0.4755], ["N", 0.3333, 1.0, 0.4755], ["N", 0.1667, 0.1667, 0.4755], ["N", 0.3333, 0.5, 0.4755], ["N", 0.5, 0.8333, 0.4755], ["N", 0.5, 0.3333, 0.4755], ["N", 0.6667, 0.6667, 0.4755], ["N", 0.8333, 1.0, 0.4755], ["N", 0.6667, 0.1667, 0.4755], ["N", 0.8333, 0.5, 0.4755], ["N", 0.0, 0.8333, 0.4755], ["N", 1.0, 0.3333, 0.4755], ["Ga", 0.1667, 0.6667, 0.4336], ["Ga", 0.3333, 1.0, 0.4336], ["Ga", 0.1667, 0.1667, 0.4336], ["Ga", 0.3333, 0.5, 0.4336], ["Ga", 0.5, 0.8333, 0.4336], ["Ga", 0.5, 0.3333, 0.4336], ["Ga", 0.6667, 0.6667, 0.4336], ["Ga", 0.8333, 1.0, 0.4336], ["Ga", 0.6667, 0.1667, 0.4336], ["Ga", 0.8333, 0.5, 0.4336], ["Ga", 0.0, 0.8333, 0.4336], ["Ga", 1.0, 0.3333, 0.4336], ["N", 0.0, 0.5, 0.4199], ["N", 0.1667, 0.8333, 0.4199], ["N", 0.0, 0.0, 0.4199], ["N", 0.1667, 0.3333, 0.4199], ["N", 0.3333, 0.6667, 0.4199], ["N", 0.3333, 0.1667, 0.4199], ["N", 0.5, 0.5, 0.4199], ["N", 0.6667, 0.8333, 0.4199], ["N", 0.5, 0.0, 0.4199], ["N", 0.6667, 0.3333, 0.4199], ["N", 0.8333, 0.6667, 0.4199], ["N", 0.8333, 0.1667, 0.4199], ["Ga", 0.0, 0.5, 0.3781], ["Ga", 0.1667, 0.8333, 0.3781], ["Ga", 0.0, 0.0, 0.3781], ["Ga", 0.1667, 0.3333, 0.3781], ["Ga", 0.3333, 0.6667, 0.3781], ["Ga", 0.3333, 0.1667, 0.3781], ["Ga", 0.5, 0.5, 0.3781], ["Ga", 0.6667, 0.8333, 0.3781], ["Ga", 0.5, 0.0, 0.3781], ["Ga", 0.6667, 0.3333, 0.3781], ["Ga", 0.8333, 0.6667, 0.3781], ["Ga", 0.8333, 0.1667, 0.3781], ["N", 0.1667, 0.6667, 0.3644], ["N", 0.3333, 1.0, 0.3644], ["N", 0.1667, 0.1667, 0.3644], ["N", 0.3333, 0.5, 0.3644], ["N", 0.5, 0.8333, 0.3644], ["N", 0.5, 0.3333, 0.3644], ["N", 0.6667, 0.6667, 0.3644], ["N", 0.8333, 1.0, 0.3644], ["N", 0.6667, 0.1667, 0.3644], ["N", 0.8333, 0.5, 0.3644], ["N", 0.0, 0.8333, 0.3644], ["N", 1.0, 0.3333, 0.3644], ["H", 0.3333, 1.0, 0.3425], ["H", 0.1667, 0.1667, 0.3425], ["H", 0.3333, 0.5, 0.3425], ["H", 0.5, 0.8333, 0.3425], ["H", 0.6667, 0.6667, 0.3425], ["H", 0.6667, 0.1667, 0.3425], ["H", 0.8333, 0.5, 0.3425], ["H", 0.0, 0.8333, 0.3425], ["H", 1.0, 0.3333, 0.3425], ["Ga", 0.0042, 0.4993, 0.0006], ["Ga", 0.1691, 0.8279, 0.0003], ["Ga", 0.0017, 0.9987, 0.9991], ["Ga", 0.1677, 0.3307, 0.9976], ["Ga", 0.3353, 0.6622, 0.002], ["Ga", 0.3301, 0.1599, 0.0005], ["Ga", 0.4997, 0.4959, 0.0008], ["Ga", 0.6671, 0.8329, 0.9999], ["Ga", 0.4977, 0.9955, 0.0005], ["Ga", 0.6729, 0.3348, 0.9999], ["Ga", 0.8359, 0.6666, 0.0002], ["Ga", 0.8343, 0.1661, 0.9988], ["N", 0.169, 0.663, 0.0149], ["N", 0.3336, 0.9971, 0.0145], ["N", 0.1658, 0.1654, 0.0133], ["N", 0.3325, 0.4924, 0.0143], ["N", 0.5022, 0.8318, 0.0144], ["N", 0.5016, 0.3279, 0.0133], ["N", 0.6673, 0.6662, 0.0135], ["N", 0.8348, 0.9994, 0.0128], ["N", 0.6676, 0.1654, 0.013], ["N", 0.8365, 0.5001, 0.0138], ["N", 0.0018, 0.8332, 0.0135], ["N", 0.0009, 0.3298, 0.0131], ["Ga", 0.1669, 0.6664, 0.0559], ["Ga", 0.3334, 0.9997, 0.0557], ["Ga", 0.1664, 0.1671, 0.055], ["Ga", 0.3326, 0.4981, 0.0555], ["Ga", 0.5005, 0.8333, 0.0557], ["Ga", 0.5002, 0.3323, 0.0552], ["Ga", 0.6668, 0.6668, 0.0553], ["Ga", 0.8339, 0.0002, 0.0549], ["Ga", 0.6671, 0.1666, 0.0551], ["Ga", 0.8339, 0.5001, 0.0555], ["Ga", 0.0005, 0.8338, 0.0552], ["Ga", 0.0006, 0.3326, 0.0549], ["N", 0.0, 0.5, 0.0693], ["N", 0.1667, 0.8333, 0.0693], ["N", 0.0, 0.0, 0.0693], ["N", 0.1667, 0.3333, 0.0693], ["N", 0.3333, 0.6667, 0.0693], ["N", 0.3333, 0.1667, 0.0693], ["N", 0.5, 0.5, 0.0693], ["N", 0.6667, 0.8333, 0.0693], ["N", 0.5, 0.0, 0.0693], ["N", 0.6667, 0.3333, 0.0693], ["N", 0.8333, 0.6667, 0.0693], ["N", 0.8333, 0.1667, 0.0693], ["Ga", 0.0, 0.5, 0.1111], ["Ga", 0.1667, 0.8333, 0.1111], ["Ga", 0.0, 0.0, 0.1111], ["Ga", 0.1667, 0.3333, 0.1111], ["Ga", 0.3333, 0.6667, 0.1111], ["Ga", 0.3333, 0.1667, 0.1111], ["Ga", 0.5, 0.5, 0.1111], ["Ga", 0.6667, 0.8333, 0.1111], ["Ga", 0.5, 0.0, 0.1111], ["Ga", 0.6667, 0.3333, 0.1111], ["Ga", 0.8333, 0.6667, 0.1111], ["Ga", 0.8333, 0.1667, 0.1111], ["N", 0.1667, 0.6667, 0.1248], ["N", 0.3333, 1.0, 0.1248], ["N", 0.1667, 0.1667, 0.1248], ["N", 0.3333, 0.5, 0.1248], ["N", 0.5, 0.8333, 0.1248], ["N", 0.5, 0.3333, 0.1248], ["N", 0.6667, 0.6667, 0.1248], ["N", 0.8333, 1.0, 0.1248], ["N", 0.6667, 0.1667, 0.1248], ["N", 0.8333, 0.5, 0.1248], ["N", 0.0, 0.8333, 0.1248], ["N", 1.0, 0.3333, 0.1248], ["Ga", 0.1667, 0.6667, 0.1667], ["Ga", 0.3333, 1.0, 0.1667], ["Ga", 0.1667, 0.1667, 0.1667], ["Ga", 0.3333, 0.5, 0.1667], ["Ga", 0.5, 0.8333, 0.1667], ["Ga", 0.5, 0.3333, 0.1667], ["Ga", 0.6667, 0.6667, 0.1667], ["Ga", 0.8333, 1.0, 0.1667], ["Ga", 0.6667, 0.1667, 0.1667], ["Ga", 0.8333, 0.5, 0.1667], ["Ga", 0.0, 0.8333, 0.1667], ["Ga", 1.0, 0.3333, 0.1667], ["N", 0.0, 0.5, 0.1804], ["N", 0.1667, 0.8333, 0.1804], ["N", 0.0, 0.0, 0.1804], ["N", 0.1667, 0.3333, 0.1804], ["N", 0.3333, 0.6667, 0.1804], ["N", 0.3333, 0.1667, 0.1804], ["N", 0.5, 0.5, 0.1804], ["N", 0.6667, 0.8333, 0.1804], ["N", 0.5, 0.0, 0.1804], ["N", 0.6667, 0.3333, 0.1804], ["N", 0.8333, 0.6667, 0.1804], ["N", 0.8333, 0.1667, 0.1804], ["Ga", 0.0, 0.5, 0.2223], ["Ga", 0.1667, 0.8333, 0.2223], ["Ga", 0.0, 0.0, 0.2223], ["Ga", 0.1667, 0.3333, 0.2223], ["Ga", 0.3333, 0.6667, 0.2223], ["Ga", 0.3333, 0.1667, 0.2223], ["Ga", 0.5, 0.5, 0.2223], ["Ga", 0.6667, 0.8333, 0.2223], ["Ga", 0.5, 0.0, 0.2223], ["Ga", 0.6667, 0.3333, 0.2223], ["Ga", 0.8333, 0.6667, 0.2223], ["Ga", 0.8333, 0.1667, 0.2223], ["N", 0.1667, 0.6667, 0.236], ["N", 0.3333, 1.0, 0.236], ["N", 0.1667, 0.1667, 0.236], ["N", 0.3333, 0.5, 0.236], ["N", 0.5, 0.8333, 0.236], ["N", 0.5, 0.3333, 0.236], ["N", 0.6667, 0.6667, 0.236], ["N", 0.8333, 1.0, 0.236], ["N", 0.6667, 0.1667, 0.236], ["N", 0.8333, 0.5, 0.236], ["N", 0.0, 0.8333, 0.236], ["N", 1.0, 0.3333, 0.236], ["H", 0.3333, 1.0, 0.2578], ["H", 0.1667, 0.1667, 0.2578], ["H", 0.3333, 0.5, 0.2578], ["H", 0.5, 0.8333, 0.2578], ["H", 0.6667, 0.6667, 0.2578], ["H", 0.6667, 0.1667, 0.2578], ["H", 0.8333, 0.5, 0.2578], ["H", 0.0, 0.8333, 0.2578], ["H", 1.0, 0.3333, 0.2578], ["O", 0.0421, 0.5051, 0.6406], ["O", 0.7363, 0.6312, 0.695], ["O", 0.9274, 0.8012, 0.8621], ["O", 0.9882, 0.3424, 0.7975], ["O", 0.678, 0.9053, 0.7509], ["In", 0.3925, 0.4674, 0.8781], ["Si", 0.3131, 0.8725, 0.8385], ["In", 0.1734, 0.2364, 0.9219], ["O", 0.6395, 0.4951, 0.7768], ["O", 0.8594, 0.9203, 0.6952], ["O", 0.0202, 0.1059, 0.7537], ["O", 0.3222, 0.1965, 0.7893], ["In", 0.6525, 0.1452, 0.9373], ["In", 0.3794, 0.1591, 0.8785], ["O", 0.8223, 0.156, 0.9587], ["O", 0.3152, 0.1503, 0.9608], ["O", 0.0246, 0.7661, 0.9113], ["In", 0.9193, 0.091, 0.6679], ["O", 0.9784, 0.6306, 0.7973], ["O", 0.1946, 0.875, 0.6407], ["O", 0.8472, 0.1865, 0.698], ["O", 0.3903, 0.332, 0.9087], ["In", 0.5014, 0.7975, 0.6649], ["O", 0.6314, 0.9764, 0.9073], ["Si", 0.1776, 0.5002, 0.6513], ["O", 0.313, 0.9429, 0.8696], ["O", 0.5503, 0.6154, 0.8536], ["O", 0.1734, 0.0648, 0.9021], ["O", 0.5441, 0.7049, 0.7972], ["O", 0.749, 0.9632, 0.855], ["In", 0.6862, 0.7632, 0.7199], ["In", 0.4725, 0.8132, 0.9367], ["In", 0.0246, 0.8089, 0.8206], ["O", 0.2014, 0.4206, 0.8982], ["In", 0.6285, 0.0592, 0.8648], ["O", 0.4586, 0.3361, 0.6901], ["O", 0.1139, 0.1755, 0.6937], ["In", 0.964, 0.0346, 0.8609], ["Si", 0.8847, 0.7433, 0.8945], ["O", 0.1665, 0.3549, 0.6366], ["In", 0.8828, 0.5345, 0.9354], ["O", 0.0638, 0.243, 0.8478], ["In", 0.3307, 0.0309, 0.7717], ["O", 0.4986, 0.9854, 0.9613], ["In", 0.4365, 0.3651, 0.7632], ["O", 0.3914, 0.1907, 0.7364], ["In", 0.1827, 0.5252, 0.9366], ["O", 0.3457, 0.291, 0.8525], ["O", 0.4982, 0.0057, 0.7636], ["Si", 0.3264, 0.0196, 0.6517], ["In", 0.1548, 0.9549, 0.9396], ["O", 0.4215, 0.5431, 0.7512], ["In", 0.2058, 0.2381, 0.8183], ["O", 0.9844, 0.98, 0.641], ["In", 0.2999, 0.5954, 0.7204], ["Si", 0.8288, 0.2284, 0.7902], ["O", 0.6914, 0.341, 0.9585], ["In", 0.6601, 0.6534, 0.9391], ["O", 0.0585, 0.8236, 0.6982], ["O", 0.5162, 0.4825, 0.962], ["O", 0.472, 0.8993, 0.8332], ["O", 0.6077, 0.2197, 0.7056], ["In", 0.0807, 0.5388, 0.7775], ["O", 0.4917, 0.6828, 0.7], ["O", 0.5158, 0.661, 0.9107], ["O", 0.8264, 0.7619, 0.8032], ["In", 0.6514, 0.0657, 0.7292], ["In", 0.9039, 0.7911, 0.6681], ["O", 0.6714, 0.8355, 0.9591], ["In", 0.8466, 0.6322, 0.7652], ["O", 0.824, 0.1615, 0.6388], ["O", 0.8167, 0.6362, 0.6384], ["O", 0.3429, 0.4445, 0.8017], ["O", 0.9614, 0.1464, 0.9019], ["O", 0.1602, 0.9006, 0.7466], ["In", 0.4951, 0.3053, 0.9414], ["O", 0.2947, 0.7138, 0.9124], ["O", 0.3004, 0.6626, 0.7818], ["In", 0.9955, 0.2549, 0.7299], ["O", 0.4699, 0.0202, 0.6397], ["In", 0.6369, 0.7906, 0.8785], ["O", 0.1813, 0.7117, 0.8438], ["O", 0.7643, 0.5857, 0.9046], ["O", 0.3171, 0.1543, 0.6385], ["O", 0.5339, 0.188, 0.9103], ["O", 0.7977, 0.2785, 0.8603], ["In", 0.6371, 0.4856, 0.6636], ["In", 0.1534, 0.7162, 0.8868], ["Si", 0.3934, 0.5873, 0.7838], ["O", 0.6631, 0.3276, 0.6426], ["O", 0.3191, 0.6477, 0.6397], ["O", 0.8126, 0.2258, 0.7553], ["O", 0.0082, 0.0063, 0.9588], ["In", 0.9992, 0.3385, 0.8771], ["O", 0.0404, 0.0147, 0.8198], ["In", 0.2857, 0.3082, 0.6663], ["O", 0.0015, 0.6225, 0.7397], ["Si", 0.6983, 0.3147, 0.838], ["O", 0.3534, 0.6475, 0.9639], ["O", 0.7761, 0.064, 0.8002], ["Si", 0.1206, 0.767, 0.724], ["In", 0.8653, 0.9482, 0.7803], ["O", 0.7225, 0.2711, 0.8058], ["O", 0.0052, 0.5036, 0.9022], ["O", 0.4664, 0.4685, 0.6405], ["In", 0.6809, 0.1732, 0.6664], ["O", 0.8635, 0.8094, 0.7464], ["O", 0.2532, 0.9224, 0.8118], ["In", 0.845, 0.0068, 0.9354], ["O", 0.7089, 0.4627, 0.8398], ["O", 0.1757, 0.815, 0.9622], ["In", 0.5588, 0.8996, 0.7908], ["O", 0.8311, 0.6614, 0.9608], ["Si", 0.4522, 0.1985, 0.7046], ["In", 0.6414, 0.5834, 0.8177], ["O", 0.2519, 0.7518, 0.7149], ["O", 0.2097, 0.4709, 0.6832], ["O", 0.1329, 0.4473, 0.7436], ["O", 0.1636, 0.3405, 0.9579], ["O", 0.3468, 0.0574, 0.6859], ["O", 0.0115, 0.5, 0.9614], ["O", 0.6642, 0.8327, 0.64], ["In", 0.0464, 0.9872, 0.7221], ["O", 0.5877, 0.9783, 0.688], ["O", 0.8184, 0.8382, 0.9071], ["O", 0.5464, 0.1815, 0.8488]]}, "structure_after_r2scan": {"lattice_angstrom": [[9.567, 5.524, 0.0], [-9.567, 5.524, 0.0], [0.0, 0.0, 46.736]], "sites_fractional": [["Ga", 0.0008, 0.501, 0.6017], ["Ga", 0.1674, 0.8379, 0.6016], ["Ga", 0.9965, 0.9975, 0.6014], ["Ga", 0.1637, 0.335, 0.5972], ["Ga", 0.3322, 0.6688, 0.599], ["Ga", 0.3325, 0.1703, 0.5982], ["Ga", 0.4955, 0.4999, 0.6011], ["Ga", 0.667, 0.8338, 0.6016], ["Ga", 0.4962, 0.0036, 0.5997], ["Ga", 0.6665, 0.334, 0.6025], ["Ga", 0.8307, 0.6643, 0.5998], ["Ga", 0.8315, 0.1653, 0.5995], ["N", 0.1656, 0.6708, 0.5872], ["N", 0.3311, 0.0023, 0.5856], ["N", 0.1632, 0.1667, 0.5866], ["N", 0.3326, 0.5027, 0.5857], ["N", 0.4988, 0.8368, 0.5875], ["N", 0.5018, 0.3357, 0.5868], ["N", 0.6633, 0.6653, 0.5869], ["N", 0.8324, 0.9991, 0.5864], ["N", 0.6644, 0.1678, 0.5871], ["N", 0.8337, 0.4974, 0.5874], ["N", 0.9994, 0.8326, 0.5873], ["N", 0.9967, 0.3342, 0.5859], ["Ga", 0.166, 0.6674, 0.5452], ["Ga", 0.3328, 0.9997, 0.5444], ["Ga", 0.1656, 0.1659, 0.5446], ["Ga", 0.3343, 0.5008, 0.5443], ["Ga", 0.5005, 0.8341, 0.5452], ["Ga", 0.5013, 0.3343, 0.5451], ["Ga", 0.666, 0.6665, 0.5453], ["Ga", 0.8333, 0.9996, 0.545], ["Ga", 0.6663, 0.1674, 0.5452], ["Ga", 0.8334, 0.4992, 0.5454], ["Ga", 0.0002, 0.8333, 0.5453], ["Ga", 0.999, 0.3338, 0.5445], ["N", 0.0, 0.5, 0.5311], ["N", 0.1667, 0.8333, 0.5311], ["N", 0.0, 0.0, 0.5311], ["N", 0.1667, 0.3333, 0.5311], ["N", 0.3333, 0.6667, 0.5311], ["N", 0.3333, 0.1667, 0.5311], ["N", 0.5, 0.5, 0.5311], ["N", 0.6667, 0.8333, 0.5311], ["N", 0.5, 0.0, 0.5311], ["N", 0.6667, 0.3333, 0.5311], ["N", 0.8333, 0.6667, 0.5311], ["N", 0.8333, 0.1667, 0.5311], ["Ga", 0.0, 0.5, 0.4892], ["Ga", 0.1667, 0.8333, 0.4892], ["Ga", 0.0, 0.0, 0.4892], ["Ga", 0.1667, 0.3333, 0.4892], ["Ga", 0.3333, 0.6667, 0.4892], ["Ga", 0.3333, 0.1667, 0.4892], ["Ga", 0.5, 0.5, 0.4892], ["Ga", 0.6667, 0.8333, 0.4892], ["Ga", 0.5, 0.0, 0.4892], ["Ga", 0.6667, 0.3333, 0.4892], ["Ga", 0.8333, 0.6667, 0.4892], ["Ga", 0.8333, 0.1667, 0.4892], ["N", 0.1667, 0.6667, 0.4755], ["N", 0.3333, 1.0, 0.4755], ["N", 0.1667, 0.1667, 0.4755], ["N", 0.3333, 0.5, 0.4755], ["N", 0.5, 0.8333, 0.4755], ["N", 0.5, 0.3333, 0.4755], ["N", 0.6667, 0.6667, 0.4755], ["N", 0.8333, 1.0, 0.4755], ["N", 0.6667, 0.1667, 0.4755], ["N", 0.8333, 0.5, 0.4755], ["N", 0.0, 0.8333, 0.4755], ["N", 1.0, 0.3333, 0.4755], ["Ga", 0.1667, 0.6667, 0.4336], ["Ga", 0.3333, 1.0, 0.4336], ["Ga", 0.1667, 0.1667, 0.4336], ["Ga", 0.3333, 0.5, 0.4336], ["Ga", 0.5, 0.8333, 0.4336], ["Ga", 0.5, 0.3333, 0.4336], ["Ga", 0.6667, 0.6667, 0.4336], ["Ga", 0.8333, 1.0, 0.4336], ["Ga", 0.6667, 0.1667, 0.4336], ["Ga", 0.8333, 0.5, 0.4336], ["Ga", 0.0, 0.8333, 0.4336], ["Ga", 1.0, 0.3333, 0.4336], ["N", 0.0, 0.5, 0.4199], ["N", 0.1667, 0.8333, 0.4199], ["N", 0.0, 0.0, 0.4199], ["N", 0.1667, 0.3333, 0.4199], ["N", 0.3333, 0.6667, 0.4199], ["N", 0.3333, 0.1667, 0.4199], ["N", 0.5, 0.5, 0.4199], ["N", 0.6667, 0.8333, 0.4199], ["N", 0.5, 0.0, 0.4199], ["N", 0.6667, 0.3333, 0.4199], ["N", 0.8333, 0.6667, 0.4199], ["N", 0.8333, 0.1667, 0.4199], ["Ga", 0.0, 0.5, 0.3781], ["Ga", 0.1667, 0.8333, 0.3781], ["Ga", 0.0, 0.0, 0.3781], ["Ga", 0.1667, 0.3333, 0.3781], ["Ga", 0.3333, 0.6667, 0.3781], ["Ga", 0.3333, 0.1667, 0.3781], ["Ga", 0.5, 0.5, 0.3781], ["Ga", 0.6667, 0.8333, 0.3781], ["Ga", 0.5, 0.0, 0.3781], ["Ga", 0.6667, 0.3333, 0.3781], ["Ga", 0.8333, 0.6667, 0.3781], ["Ga", 0.8333, 0.1667, 0.3781], ["N", 0.1667, 0.6667, 0.3644], ["N", 0.3333, 1.0, 0.3644], ["N", 0.1667, 0.1667, 0.3644], ["N", 0.3333, 0.5, 0.3644], ["N", 0.5, 0.8333, 0.3644], ["N", 0.5, 0.3333, 0.3644], ["N", 0.6667, 0.6667, 0.3644], ["N", 0.8333, 1.0, 0.3644], ["N", 0.6667, 0.1667, 0.3644], ["N", 0.8333, 0.5, 0.3644], ["N", 0.0, 0.8333, 0.3644], ["N", 1.0, 0.3333, 0.3644], ["H", 0.3333, 1.0, 0.3425], ["H", 0.1667, 0.1667, 0.3425], ["H", 0.3333, 0.5, 0.3425], ["H", 0.5, 0.8333, 0.3425], ["H", 0.6667, 0.6667, 0.3425], ["H", 0.6667, 0.1667, 0.3425], ["H", 0.8333, 0.5, 0.3425], ["H", 0.0, 0.8333, 0.3425], ["H", 1.0, 0.3333, 0.3425], ["Ga", 0.0039, 0.5006, 0.0005], ["Ga", 0.1685, 0.829, 0.0003], ["Ga", 0.0021, 0.0006, 0.9991], ["Ga", 0.168, 0.3325, 0.9975], ["Ga", 0.3355, 0.6637, 0.0021], ["Ga", 0.3312, 0.1622, 0.0007], ["Ga", 0.5003, 0.4979, 0.0009], ["Ga", 0.6675, 0.8348, 0.9999], ["Ga", 0.498, 0.9974, 0.0008], ["Ga", 0.6733, 0.3368, 0.9999], ["Ga", 0.8358, 0.6686, 0.0003], ["Ga", 0.8345, 0.1677, 0.999], ["N", 0.1689, 0.6643, 0.0148], ["N", 0.3334, 0.9981, 0.0144], ["N", 0.1665, 0.1673, 0.0132], ["N", 0.3329, 0.494, 0.0142], ["N", 0.5027, 0.8336, 0.0143], ["N", 0.5025, 0.3301, 0.0133], ["N", 0.6675, 0.6681, 0.0135], ["N", 0.8352, 0.0011, 0.0128], ["N", 0.6681, 0.1674, 0.0131], ["N", 0.8369, 0.502, 0.0137], ["N", 0.0019, 0.8349, 0.0136], ["N", 0.0014, 0.3316, 0.013], ["Ga", 0.1668, 0.6665, 0.0559], ["Ga", 0.3332, 0.9997, 0.0557], ["Ga", 0.1664, 0.1673, 0.0551], ["Ga", 0.3326, 0.4982, 0.0556], ["Ga", 0.5006, 0.8335, 0.0558], ["Ga", 0.5004, 0.3326, 0.0553], ["Ga", 0.6668, 0.6672, 0.0554], ["Ga", 0.8339, 0.0003, 0.055], ["Ga", 0.6671, 0.1669, 0.0552], ["Ga", 0.834, 0.5004, 0.0555], ["Ga", 0.0005, 0.834, 0.0553], ["Ga", 0.0007, 0.333, 0.0549], ["N", 0.0, 0.5, 0.0693], ["N", 0.1667, 0.8333, 0.0693], ["N", 0.0, 0.0, 0.0693], ["N", 0.1667, 0.3333, 0.0693], ["N", 0.3333, 0.6667, 0.0693], ["N", 0.3333, 0.1667, 0.0693], ["N", 0.5, 0.5, 0.0693], ["N", 0.6667, 0.8333, 0.0693], ["N", 0.5, 0.0, 0.0693], ["N", 0.6667, 0.3333, 0.0693], ["N", 0.8333, 0.6667, 0.0693], ["N", 0.8333, 0.1667, 0.0693], ["Ga", 0.0, 0.5, 0.1111], ["Ga", 0.1667, 0.8333, 0.1111], ["Ga", 0.0, 0.0, 0.1111], ["Ga", 0.1667, 0.3333, 0.1111], ["Ga", 0.3333, 0.6667, 0.1111], ["Ga", 0.3333, 0.1667, 0.1111], ["Ga", 0.5, 0.5, 0.1111], ["Ga", 0.6667, 0.8333, 0.1111], ["Ga", 0.5, 0.0, 0.1111], ["Ga", 0.6667, 0.3333, 0.1111], ["Ga", 0.8333, 0.6667, 0.1111], ["Ga", 0.8333, 0.1667, 0.1111], ["N", 0.1667, 0.6667, 0.1248], ["N", 0.3333, 1.0, 0.1248], ["N", 0.1667, 0.1667, 0.1248], ["N", 0.3333, 0.5, 0.1248], ["N", 0.5, 0.8333, 0.1248], ["N", 0.5, 0.3333, 0.1248], ["N", 0.6667, 0.6667, 0.1248], ["N", 0.8333, 1.0, 0.1248], ["N", 0.6667, 0.1667, 0.1248], ["N", 0.8333, 0.5, 0.1248], ["N", 0.0, 0.8333, 0.1248], ["N", 1.0, 0.3333, 0.1248], ["Ga", 0.1667, 0.6667, 0.1667], ["Ga", 0.3333, 1.0, 0.1667], ["Ga", 0.1667, 0.1667, 0.1667], ["Ga", 0.3333, 0.5, 0.1667], ["Ga", 0.5, 0.8333, 0.1667], ["Ga", 0.5, 0.3333, 0.1667], ["Ga", 0.6667, 0.6667, 0.1667], ["Ga", 0.8333, 1.0, 0.1667], ["Ga", 0.6667, 0.1667, 0.1667], ["Ga", 0.8333, 0.5, 0.1667], ["Ga", 0.0, 0.8333, 0.1667], ["Ga", 1.0, 0.3333, 0.1667], ["N", 0.0, 0.5, 0.1804], ["N", 0.1667, 0.8333, 0.1804], ["N", 0.0, 0.0, 0.1804], ["N", 0.1667, 0.3333, 0.1804], ["N", 0.3333, 0.6667, 0.1804], ["N", 0.3333, 0.1667, 0.1804], ["N", 0.5, 0.5, 0.1804], ["N", 0.6667, 0.8333, 0.1804], ["N", 0.5, 0.0, 0.1804], ["N", 0.6667, 0.3333, 0.1804], ["N", 0.8333, 0.6667, 0.1804], ["N", 0.8333, 0.1667, 0.1804], ["Ga", 0.0, 0.5, 0.2223], ["Ga", 0.1667, 0.8333, 0.2223], ["Ga", 0.0, 0.0, 0.2223], ["Ga", 0.1667, 0.3333, 0.2223], ["Ga", 0.3333, 0.6667, 0.2223], ["Ga", 0.3333, 0.1667, 0.2223], ["Ga", 0.5, 0.5, 0.2223], ["Ga", 0.6667, 0.8333, 0.2223], ["Ga", 0.5, 0.0, 0.2223], ["Ga", 0.6667, 0.3333, 0.2223], ["Ga", 0.8333, 0.6667, 0.2223], ["Ga", 0.8333, 0.1667, 0.2223], ["N", 0.1667, 0.6667, 0.236], ["N", 0.3333, 1.0, 0.236], ["N", 0.1667, 0.1667, 0.236], ["N", 0.3333, 0.5, 0.236], ["N", 0.5, 0.8333, 0.236], ["N", 0.5, 0.3333, 0.236], ["N", 0.6667, 0.6667, 0.236], ["N", 0.8333, 1.0, 0.236], ["N", 0.6667, 0.1667, 0.236], ["N", 0.8333, 0.5, 0.236], ["N", 0.0, 0.8333, 0.236], ["N", 1.0, 0.3333, 0.236], ["H", 0.3333, 1.0, 0.2578], ["H", 0.1667, 0.1667, 0.2578], ["H", 0.3333, 0.5, 0.2578], ["H", 0.5, 0.8333, 0.2578], ["H", 0.6667, 0.6667, 0.2578], ["H", 0.6667, 0.1667, 0.2578], ["H", 0.8333, 0.5, 0.2578], ["H", 0.0, 0.8333, 0.2578], ["H", 1.0, 0.3333, 0.2578], ["O", 0.0425, 0.5059, 0.6404], ["O", 0.7387, 0.6439, 0.6945], ["O", 0.9272, 0.8137, 0.8614], ["O", 0.9887, 0.3574, 0.7966], ["O", 0.6782, 0.9161, 0.7507], ["In", 0.3942, 0.4779, 0.8782], ["Si", 0.3134, 0.8813, 0.8381], ["In", 0.1749, 0.244, 0.9213], ["O", 0.6421, 0.5075, 0.7765], ["O", 0.8662, 0.9354, 0.6945], ["O", 0.0228, 0.121, 0.7527], ["O", 0.3239, 0.2115, 0.7889], ["In", 0.6528, 0.1506, 0.9376], ["In", 0.3791, 0.1689, 0.8785], ["O", 0.821, 0.1576, 0.9588], ["O", 0.3194, 0.1536, 0.9611], ["O", 0.0249, 0.7761, 0.9104], ["In", 0.9344, 0.1087, 0.6674], ["O", 0.9803, 0.6459, 0.7973], ["O", 0.197, 0.8791, 0.6409], ["O", 0.8593, 0.2047, 0.6968], ["O", 0.3946, 0.3421, 0.9085], ["In", 0.5029, 0.8109, 0.6642], ["O", 0.6291, 0.982, 0.9071], ["Si", 0.1792, 0.5044, 0.6515], ["O", 0.3134, 0.9523, 0.8692], ["O", 0.5528, 0.6269, 0.8538], ["O", 0.1796, 0.0736, 0.9029], ["O", 0.5453, 0.716, 0.7971], ["O", 0.7416, 0.974, 0.8545], ["In", 0.6913, 0.7804, 0.7183], ["In", 0.4723, 0.818, 0.937], ["In", 0.0235, 0.8243, 0.8201], ["O", 0.201, 0.4277, 0.8981], ["In", 0.623, 0.0716, 0.8655], ["O", 0.467, 0.3455, 0.6899], ["O", 0.1264, 0.1837, 0.6925], ["In", 0.9553, 0.0473, 0.8586], ["Si", 0.8847, 0.7535, 0.8938], ["O", 0.1692, 0.3584, 0.637], ["In", 0.8874, 0.547, 0.9352], ["O", 0.0574, 0.256, 0.8463], ["In", 0.3318, 0.0437, 0.772], ["O", 0.4988, 0.9901, 0.9614], ["In", 0.4414, 0.3767, 0.7623], ["O", 0.3963, 0.2007, 0.7362], ["In", 0.1824, 0.5316, 0.9366], ["O", 0.3374, 0.2979, 0.8531], ["O", 0.5003, 0.0196, 0.7644], ["Si", 0.3308, 0.0228, 0.6518], ["In", 0.1587, 0.9616, 0.9399], ["O", 0.4187, 0.5502, 0.7517], ["In", 0.2057, 0.2531, 0.8179], ["O", 0.9887, 0.9881, 0.6405], ["In", 0.3026, 0.6064, 0.72], ["Si", 0.8294, 0.2414, 0.7899], ["O", 0.6912, 0.3446, 0.9586], ["In", 0.659, 0.6578, 0.9388], ["O", 0.0618, 0.8347, 0.6979], ["O", 0.5167, 0.4871, 0.9619], ["O", 0.4741, 0.9147, 0.8326], ["O", 0.6137, 0.2291, 0.706], ["In", 0.0835, 0.5558, 0.7774], ["O", 0.4941, 0.6969, 0.6998], ["O", 0.5142, 0.6671, 0.9106], ["O", 0.8264, 0.7766, 0.8025], ["In", 0.6494, 0.0748, 0.7296], ["In", 0.9068, 0.8024, 0.6675], ["O", 0.6717, 0.8398, 0.959], ["In", 0.8486, 0.6474, 0.7647], ["O", 0.8262, 0.1636, 0.6385], ["O", 0.8226, 0.6431, 0.6385], ["O", 0.3423, 0.4594, 0.8031], ["O", 0.9613, 0.1529, 0.9012], ["O", 0.1631, 0.9142, 0.7463], ["In", 0.4963, 0.3106, 0.9413], ["O", 0.2939, 0.7224, 0.9128], ["O", 0.3035, 0.6773, 0.7818], ["In", 0.9964, 0.2717, 0.7303], ["O", 0.4719, 0.0177, 0.64], ["In", 0.6338, 0.8022, 0.8787], ["O", 0.1902, 0.7184, 0.8438], ["O", 0.7658, 0.5954, 0.9041], ["O", 0.3243, 0.1582, 0.6383], ["O", 0.5352, 0.1921, 0.9097], ["O", 0.7959, 0.2897, 0.8605], ["In", 0.6439, 0.495, 0.6634], ["In", 0.1554, 0.726, 0.8864], ["Si", 0.3935, 0.5984, 0.7841], ["O", 0.6664, 0.3328, 0.6426], ["O", 0.3202, 0.6514, 0.6397], ["O", 0.8112, 0.2374, 0.7549], ["O", 0.009, 0.0099, 0.9588], ["In", 0.9981, 0.3485, 0.8771], ["O", 0.0398, 0.0296, 0.8186], ["In", 0.295, 0.314, 0.6653], ["O", 0.0048, 0.637, 0.7399], ["Si", 0.6986, 0.3272, 0.8379], ["O", 0.3523, 0.6519, 0.9639], ["O", 0.7798, 0.0779, 0.7997], ["Si", 0.1241, 0.7804, 0.7237], ["In", 0.8673, 0.9629, 0.779], ["O", 0.7224, 0.2815, 0.8059], ["O", 0.0056, 0.5138, 0.9019], ["O", 0.4711, 0.4724, 0.6401], ["In", 0.6909, 0.184, 0.6667], ["O", 0.8667, 0.8245, 0.7457], ["O", 0.2499, 0.9312, 0.812], ["In", 0.8478, 0.0127, 0.9354], ["O", 0.7112, 0.4764, 0.8392], ["O", 0.1681, 0.8138, 0.962], ["In", 0.5614, 0.9113, 0.7908], ["O", 0.829, 0.6651, 0.9609], ["Si", 0.4582, 0.2073, 0.7045], ["In", 0.6428, 0.5976, 0.8173], ["O", 0.2557, 0.7646, 0.7151], ["O", 0.2088, 0.4784, 0.6838], ["O", 0.1349, 0.4633, 0.7438], ["O", 0.1641, 0.3446, 0.9577], ["O", 0.354, 0.0652, 0.6859], ["O", 0.0087, 0.5014, 0.9611], ["O", 0.6624, 0.8298, 0.64], ["In", 0.0521, 0.0016, 0.7213], ["O", 0.5982, 0.9893, 0.6884], ["O", 0.8161, 0.8459, 0.9065], ["O", 0.5452, 0.196, 0.8486]]}, "definitions": "The barrier for holes is the channel's valence edge less the insulator's, and that for electrons is the insulator's conduction edge less the channel's. By our own rule, the glass's valence edge passes over one filled level for every 20 anions, which in oxides usually puts it 0.2 to 0.7 eV under the highest, and with nitrogen can put it further. Its conduction edge passes over up to as many empty levels that are spread over fewer than ten atoms.", "run_times": ["r²SCAN and HSE06 on the channel's crystal (4 atoms): 11 s on 16 vCPUs (Intel Xeon).", "melt, quench and vibrations of the glass with PET-MAD, 6 runs (117 atoms): 1,659 to 2,165 s each on 4 vCPUs (AMD EPYC).", "r²SCAN relaxation of the glass in the DFT code, 6 runs (117 atoms): 215 to 881 s each on 16 vCPUs (AMD EPYC, Intel Xeon).", "levels of the glass in the DFT code, once with HSE06 and twice with dielectric-dependent PBE0, 6 runs (117 atoms): 331 to 595 s each on 16 vCPUs (AMD EPYC, Intel Xeon).", "melt and quench of the insulator on the channel with PET-MAD, 10 runs (294 atoms): 687 to 1,777 s each on 16 vCPUs (AMD EPYC, Intel Xeon).", "r²SCAN relaxation of the stack in the DFT code, 10 runs (384 atoms): 381 to 871 s each on 16 vCPUs (AMD EPYC, Intel Xeon)."]}